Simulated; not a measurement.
{"formula": "Rb2Mo3O9(SeO3)", "space_group": "P6_3", "property": "electric field gradients and quadrupole couplings", "method": {"name": "r²SCAN", "program": "dft", "known_error": "In our tests on 74 crystals, 83 quadrupole couplings of various elements lay typically 10% from the measured ones, and within 25% four times in five, though small ones can be far off."}, "notes": ["The gradients are for atoms at rest. Vzz is the tensor's principal value of largest size. A coupling is the size of eQVzz/h, for the isotope's tabulated quadrupole moment Q (Stone, IAEA, INDC(NDS)-0833, 2021). A site's number counts its element's sites in the structure's order.", "The remaining notes are on the crystal's structure and ground state.", "The gap in r²SCAN is typically 20 to 30% too narrow, by our tests."], "caution": "Some of these results are doubtful; see the notes after them.", "structure": {"cell": {"a": 7.301, "c": 12.08}, "sites": [["Rb", "2b", "1/3", "2/3", 0], ["Rb", "2b", "1/3", "2/3", 0.3837], ["Mo", "6c", 0.1341, 0.3396, 0.6662], ["Se", "2a", 0, 0, 0.4359], ["O", "6c", 0.0868, 0.5472, 0.6193], ["O", "6c", 0.1178, 0.8723, 0.4958], ["O", "6c", 0.1223, 0.252, 0.1789], ["O", "6c", 0.2015, 0.405, 0.802]], "relaxed_in": "r²SCAN", "starting_structure": "a calculated one from the Materials Project"}, "values": {"sites": {"Rb1": {"Vzz_1e21_V_per_m2": -1.96, "asymmetry": 0.0, "Vzz_axis": "along c", "isotope": "87Rb", "quadrupole_coupling_size_MHz": 6.33, "highest_NQR_line_MHz": 3.16}, "Rb2": {"Vzz_1e21_V_per_m2": 1.54, "asymmetry": 0.0, "Vzz_axis": "along c", "isotope": "87Rb", "quadrupole_coupling_size_MHz": 4.99, "highest_NQR_line_MHz": 2.49}, "Mo": {"Vzz_1e21_V_per_m2": 7.82, "asymmetry": 0.4, "isotope": "95Mo", "quadrupole_coupling_size_MHz": 4.16, "highest_NQR_line_MHz": 1.21}, "Se": {"Vzz_1e21_V_per_m2": -37.7, "asymmetry": 0.0}, "O1": {"Vzz_1e21_V_per_m2": 3.37, "asymmetry": 0.97, "isotope": "17O", "quadrupole_coupling_size_MHz": 2.08, "highest_NQR_line_MHz": 0.554}, "O2": {"Vzz_1e21_V_per_m2": 13.9, "asymmetry": 0.2, "isotope": "17O", "quadrupole_coupling_size_MHz": 8.6, "highest_NQR_line_MHz": 2.56}, "O3": {"Vzz_1e21_V_per_m2": -4.04, "asymmetry": 0.38, "isotope": "17O", "quadrupole_coupling_size_MHz": 2.5, "highest_NQR_line_MHz": 0.73}, "O4": {"Vzz_1e21_V_per_m2": -2.88, "asymmetry": 0.95, "isotope": "17O", "quadrupole_coupling_size_MHz": 1.78, "highest_NQR_line_MHz": 0.475}}}, "ground_state": {"method": "r²SCAN", "program": "dft", "energy_above_hull_meV_per_atom": 0, "magnetic_order": "none"}, "notes_on_the_results": {"notes": ["Where the asymmetry is near 1, Vzz's sign and axis say little."]}, "run_times": {"this_property": ["r²SCAN single point with electric field gradients (36 atoms, 75 k-points): 15 s on 16 vCPUs (AMD EPYC)."]}}